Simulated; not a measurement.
{"formula": "SrSnO3", "space_group": "R-3", "property": "electric field gradients and quadrupole couplings", "method": {"name": "r²SCAN", "program": "dft", "known_error": "In our tests on 74 crystals, 83 quadrupole couplings of various elements lay typically 10% from the measured ones, and within 25% four times in five, though small ones can be far off."}, "notes": ["The gradients are for atoms at rest. Vzz is the tensor's principal value of largest size. A coupling is the size of eQVzz/h, for the isotope's tabulated quadrupole moment Q (Stone, IAEA, INDC(NDS)-0833, 2021).", "Spin–orbit coupling is left out, which can move the gradients at and beside Sn. In our tests it moved some heavy elements' by next to nothing, and Bi's in Bi₂Se₃ by over half.", "The remaining notes are on the crystal's structure and ground state.", "The gap in r²SCAN is typically 20 to 30% too narrow, by our tests."], "caution": "Some of these results are doubtful; see the notes after them.", "structure": {"cell": {"a": 5.609, "c": 16.193}, "sites": [["Sr", "6c", 0, 0, 0.1337], ["Sn", "6c", 0, 0, 0.3421], ["O", "18f", 0.0144, 0.402, 0.9272]], "relaxed_in": "r²SCAN", "starting_structure": "a calculated one from the Open Quantum Materials Database"}, "values": {"sites": {"Sr": {"Vzz_1e21_V_per_m2": 0.9, "asymmetry": 0.0, "isotope": "87Sr", "quadrupole_coupling_size_MHz": 6.66, "highest_NQR_line_MHz": 1.11}, "Sn": {"Vzz_1e21_V_per_m2": 1.97, "asymmetry": 0.0}, "O": {"Vzz_1e21_V_per_m2": 5.84, "asymmetry": 0.83, "Vzz_axis": "at right angles to c", "isotope": "17O", "quadrupole_coupling_size_MHz": 3.61, "highest_NQR_line_MHz": 0.982}}}, "measured": ["Measured on SrSnO3 (Pnma): field gradient asymmetry 0.73 (for Sr, by nuclear magnetic resonance).", "Measured on SrSnO3 (Pnma): quadrupole coupling 31.6 MHz (for Sr, for ⁸⁷Sr, by nuclear magnetic resonance)."], "ground_state": {"method": "r²SCAN", "program": "dft", "energy_above_hull_meV_per_atom": 64, "magnetic_order": "none"}, "notes_on_the_results": {"notes": ["By Löwdin's projections, O's p orbital along the axis of Vzz holds 1.58 electrons, and the two across it 1.74 each on average. These counts move charge from anions to cations, so they compare only between sites with like neighbours, and to about 0.03 electron. In our tests an imbalance of under 0.2 electron followed the gradient poorly.", "Where the asymmetry is near 1, Vzz's sign and axis say little.", "The remaining notes are on the crystal's structure and ground state.", "The crystal lies 64 meV per atom above another structure of this formula, a measured one (COD 9014162) in space group Pnma."]}, "run_times": {"this_property": ["r²SCAN single point with electric field gradients (10 atoms, 320 k-points): 8 s on 4 vCPUs (AMD EPYC).", "r²SCAN single point (10 atoms, 320 k-points): 15 s on 4 vCPUs (AMD EPYC).", "Together these used 92 vCPU-seconds."]}}